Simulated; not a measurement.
{"formula": "MoSI", "space_group": "F-43m", "property": "electric field gradients and quadrupole couplings", "method": {"name": "r²SCAN", "program": "dft", "known_error": "In our tests on 74 crystals, 83 quadrupole couplings of various elements lay typically 10% from the measured ones, and within 25% four times in five, though small ones can be far off."}, "notes": ["The gradients are for atoms at rest. Vzz is the tensor's principal value of largest size. A coupling is the size of eQVzz/h, for the isotope's tabulated quadrupole moment Q (Stone, IAEA, INDC(NDS)-0833, 2021).", "Spin–orbit coupling is left out, which can move the gradients at and beside I. In our tests it moved some heavy elements' by next to nothing, and Bi's in Bi₂Se₃ by over half."], "values": {"sites": {"Mo": {"Vzz_1e21_V_per_m2": 1.61, "asymmetry": 0.0, "isotope": "95Mo", "quadrupole_coupling_size_MHz": 0.854, "highest_NQR_line_MHz": 0.256}, "S": {"Vzz_1e21_V_per_m2": -4.55, "asymmetry": 0.0, "isotope": "33S", "quadrupole_coupling_size_MHz": 7.64, "highest_NQR_line_MHz": 3.82}, "I": {"Vzz_1e21_V_per_m2": -26.4, "asymmetry": 0.0, "Vzz_axis": "along ⟨111⟩", "isotope": "127I", "quadrupole_coupling_size_MHz": 440, "highest_NQR_line_MHz": 132}}}, "structure": {"cell": {"a": 10.471}, "sites": [["Mo", "16e", 0.0939, 0.0939, 0.0939], ["S", "16e", 0.8738, 0.8738, 0.8738], ["I", "16e", 0.3736, 0.3736, 0.3736]], "relaxed_in": "r²SCAN", "starting_structure": "a calculated one from the Materials Project"}, "ground_state": {"method": "r²SCAN", "program": "dft", "energy_above_hull_meV_per_atom": 0, "magnetic_order": "none"}, "notes_on_the_results": {"notes": ["Among the atoms of I, Vzz lies along 4 different directions.", "By Löwdin's projections, I's p orbital along the axis of Vzz holds 1.82 electrons, and the two across it 1.67 each on average. These counts move charge from anions to cations, so they compare only between sites with like neighbours, and to about 0.03 electron. In our tests an imbalance of under 0.2 electron followed the gradient poorly.", "The remaining notes are on the crystal's structure and ground state.", "At its size, the gap in r²SCAN is typically 20 to 40% too narrow, by our tests, and can be under half the real one."]}, "run_times": {"this_property": ["r²SCAN single point with electric field gradients (12 atoms, 5×5×5 k-mesh): 16 s on 4 vCPUs (Intel Xeon).", "r²SCAN single point (12 atoms, 5×5×5 k-mesh): 16 s on 4 vCPUs (Intel Xeon).", "Together these used 2.1 vCPU-minutes."]}}